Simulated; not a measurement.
{"formula": "La4CoNi3", "space_group": "Pmm2", "property": "magnetic moments under pressure", "method": {"name": "r²SCAN, from cells of slightly less and more volume with the shape and atoms relaxed, at 0 K", "program": "dft", "known_error": "In our tests of r²SCAN on three strongly magnetic metals, the net moment's fall with pressure was within 12% of the measured one in two of them, but three times too small in YFe₂, and in 29 crystals whose d ln m/d ln V was 1 or more, another meta-GGA found no magnetic order in half, and typically differed by a factor of two in the rest."}, "notes": ["The remaining notes are on the crystal's structure and ground state.", "r²SCAN puts the magnetic metals Cr, Fe and Co too low in energy beside many of their compounds, so one that has been made can seem unstable, most of all where that element is among its competing phases.", "r²SCAN can give a metal moments that are too large, or that the real one lacks, and can choose the wrong order."], "caution": "The crystal's structure or ground state is in some doubt; see the notes after the results.", "structure": {"cell": {"a": 3.805, "b": 4.327, "c": 11.017}, "sites": [["La", "1a", 0, 0, 0], ["La", "1b", 0, 0.5, 0.27], ["La", "1c", 0.5, 0, 0.5075], ["La", "1d", 0.5, 0.5, 0.7746], ["Co", "1a", 0, 0, 0.717], ["Ni", "1b", 0, 0.5, 0.5653], ["Ni", "1c", 0.5, 0, 0.2076], ["Ni", "1d", 0.5, 0.5, 0.0704]], "relaxed_in": "r²SCAN", "starting_structure": "a calculated one from the Alexandria database"}, "values": {"log_moment_slope_with_log_volume": 2.07, "hydrostatic_bulk_modulus_GPa": 48.5}, "ground_state": {"method": "r²SCAN", "program": "dft", "energy_above_hull_meV_per_atom": 53, "magnetic_order": "antiferromagnetic"}, "notes_on_the_results": {"notes": ["With 2% less and more volume (steps of 0.02 in ln V), and the shape and atoms relaxed, in the same magnetic order, the pressure changes by +1.03 and −0.91 GPa, which is a bulk modulus of 48.5 GPa. Each 1% of volume changes a by 0.32%, b by −0.12% and c by 0.80%.", "The integral of the spin density's size, which is 0.27 μB per atom, changes by −4.39% when squeezed and by +3.90% when stretched, so d ln m/d ln V is 2.07.", "The remaining notes are on the crystal's structure and ground state.", "Against the structure on which the magnetic orders were first compared, the lowest one's relaxation strains the crystal by up to 1.3% and shifts atoms by up to 0.08 Å."]}, "run_times": {"this_property": ["r²SCAN relaxation in a fixed cell, 8 runs (16 atoms, 264 k-points, spin-polarised): from 2.9 min to 3.6 min (both of those: 4 steps) on 16 vCPUs (AMD EPYC), summing to 26 min."]}}